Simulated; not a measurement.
{"formula": "KLiUSe3", "space_group": "P2_1/m", "property": "Bader charges", "method": {"name": "r²SCAN+rVV10, with Bader's analysis of the density", "program": "our DFT code", "known_error": "In our tests on over 100 crystals, our DFT code's and VASP's mean charges of an element differed by 0.01 e in the median, and by about 0.3 e at most, in perchlorates, where our DFT code's match a calculation with all the electrons."}, "notes": ["Sites are numbered by element in the order of the structure's list, and are given only where an element's atoms differ by 0.05 e or more.", "A Bader charge is not an oxidation state: in a salt it's usually smaller, and in an alloy it also counts how the atoms share the space.", "Our own script averages the atoms' charges, and gives any maximum of the density on a bond between two like atoms of a non-metal or metalloid to those atoms.", "Electrons between the atoms, as in an electride, count as an atom's unless the density has a maximum there.", "The values leave out spin–orbit coupling.", "The remaining notes are on the crystal's structure and ground state.", "A partly filled 5f shell has several states in r²SCAN, and a calculation can end in one that is up to 0.1 eV per atom above the lowest, with another gap and another ranking of the magnetic orders.", "The ground state's moments on uranium are the spins alone, without the orbital moments that spin–orbit coupling brings. The real moments on uranium, and their order, may be quite different, or they may vanish.", "r²SCAN puts the filled 5f levels of uranium too high and the empty ones too low, which can close a gap, and then makes its magnetic order unreliable.", "r²SCAN+rVV10 can give a metal moments that are too large, or that the real one lacks, and can choose the wrong order."], "caution": "The crystal's structure or ground state is in some doubt; see the notes after the results.", "values": {"mean_charges_e": {"K": 0.83, "Li": 0.87, "U": 1.97, "Se": -1.22}, "charges_of_unlike_sites_e": {"Se1": -1.2, "Se2": -1.11, "Se3": -1.35}, "mean_basin_volumes_Å3": {"K": 22.0, "Li": 3.5, "U": 21.0, "Se": 39.5}}, "structure": {"cell": {"a": 8.869, "b": 4.243, "c": 9.313, "beta": 105.07}, "sites": [["K", "2e", 0.2022, 0.25, 0.2502], ["Li", "2e", 0.0806, 0.25, 0.5914], ["U", "2e", 0.6799, 0.25, 0.1579], ["Se", "2e", 0.1188, 0.25, 0.8709], ["Se", "2e", 0.5424, 0.25, 0.8421], ["Se", "2e", 0.7892, 0.25, 0.4629]], "relaxed_in": "r²SCAN+rVV10", "starting_structure": "a calculated one from the Alexandria database"}, "ground_state": {"method": "r²SCAN+rVV10", "program": "our DFT code", "energy_above_hull_meV_per_atom": 22, "magnetic_order": "ferromagnetic", "kind_of_order_is_decided_in_this_method": false}, "notes_on_the_results": {"notes": ["The basins leave out 2% of the cell, where the density is under 0.001 electrons per bohr³.", "The remaining notes are on the crystal's structure and ground state.", "The crystal lies 22 meV per atom above another structure of this formula, one from OQMD in space group Cmcm.", "The magnetic order is undecided, since the lowest states are too close to rank with confidence."]}, "run_times": {"this_property": ["Our DFT code, r²SCAN+rVV10 single point with Bader charges (12 atoms, 288 k-points, spin-polarised): 2.6 min on 16 vCPUs (Intel Xeon)."]}}